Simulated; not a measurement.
{"formula": "Cs2RbLuF6", "space_group": "Fm-3m", "property": "band gap", "method": {"name": "HSE06, without phonons or spin–orbit coupling, but for the values that name the coupling", "program": "dft"}, "notes": ["The change that spin–orbit coupling makes to the gap is from HSE06 made self-consistent with it.", "The remaining notes are on the crystal's structure and ground state.", "r²SCAN puts Lu's filled 4f levels above fluorine's 2p band, so a fluoride's gap can be too narrow in r²SCAN. In our tests two Lu fluorides' gaps lay 1.2 to 1.3 eV under those with Y in place of Lu, against 0.2 to 0.3 in HSE06."], "caution": "The crystal's structure or ground state is in some doubt; see the notes after the results.", "structure": {"cell": {"a": 9.575}, "sites": [["Cs", "8c", 0.25, 0.25, 0.25], ["Rb", "4a", 0, 0, 0], ["Lu", "4b", 0.5, 0.5, 0.5], ["F", "24e", 0.278, 0, 0]], "relaxed_in": "r²SCAN", "starting_structure": "a calculated one from the Open Quantum Materials Database"}, "values": {"band_gap_eV": 8.12, "gap_type": "indirect, but nearly direct", "valence_top_at": "X", "conduction_bottom_at": "Γ", "least_direct_gap_eV": 8.13, "least_direct_gap_at": "Γ", "band_gap_with_spin_orbit_eV": 7.9, "least_direct_gap_with_spin_orbit_eV": 7.92}, "ground_state": {"method": "r²SCAN", "program": "dft", "energy_above_hull_meV_per_atom": 7, "band_gap_eV": 5.96, "magnetic_order": "none"}, "notes_on_the_results": {"notes": ["The remaining notes are on the crystal's structure and ground state.", "The crystal lies 7 meV per atom above another structure of this formula, one from our own calculations in space group R-3."], "on_the_method": {"known_error": "In our tests on 19 halides to which it gave over 6 eV, HSE06 was 2 eV narrower than the measured gap on average."}}, "run_times": {"this_property": ["HSE06 single point with band energies (10 atoms, 3×3×3 k-mesh, bands at 3 k-points): 10 s on 16 vCPUs (Intel Xeon).", "r²SCAN+SOC single point with band energies (10 atoms, 3×3×3 k-mesh, with a search for the band edges over many further k-points): 6 s on 16 vCPUs (Intel Xeon).", "HSE06+SOC single point with band energies (10 atoms, 3×3×3 k-mesh, bands at 1 k-point): 55 s on 16 vCPUs (Intel Xeon).", "Together these used 19 vCPU-minutes."]}}